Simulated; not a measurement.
{"formula": "Na3Sn2TaSe6", "space_group": "C2/m", "property": "Bader charges", "method": {"name": "r²SCAN+rVV10, with Bader's analysis of the density", "program": "our DFT code", "known_error": "In our tests on over 100 crystals, our DFT code's and VASP's mean charges of an element differed by 0.01 e in the median, and by about 0.3 e at most, in perchlorates, where our DFT code's match a calculation with all the electrons."}, "notes": ["A Bader charge is not an oxidation state: in a salt it's usually smaller, and in an alloy it also counts how the atoms share the space.", "Our own script averages the atoms' charges, and gives any maximum of the density on a bond between two like atoms of a non-metal or metalloid to those atoms.", "The values leave out spin–orbit coupling."], "caution": "The crystal's structure or ground state is in some doubt; see the notes after the results.", "values": {"mean_charges_e": {"Na": 0.86, "Sn": 1.01, "Ta": 1.91, "Se": -1.08}, "mean_basin_volumes_Å3": {"Na": 9.6, "Sn": 22.0, "Ta": 14.0, "Se": 34.2}}, "structure": {"cell": {"a": 7.136, "b": 12.361, "c": 7.058, "beta": 110.01}, "sites": [["Na", "2a", 0, 0, 0], ["Na", "4g", 0, 0.3246, 0], ["Sn", "4h", 0, 0.165, 0.5], ["Ta", "2d", 0, 0.5, 0.5], ["Se", "4i", 0.2768, 0, 0.7246], ["Se", "8j", 0.2256, 0.3495, 0.7253]], "relaxed_in": "r²SCAN+rVV10", "starting_structure": "a calculated one from the Alexandria database"}, "ground_state": {"method": "r²SCAN+rVV10", "program": "our DFT code", "energy_above_hull_meV_per_atom": 0, "magnetic_order": "none"}, "notes_on_the_results": {"notes": ["The remaining notes are on the crystal's structure and ground state.", "In r²SCAN+rVV10, a gap as narrow as this crystal's is often half the real one, or less."]}, "run_times": {"this_property": ["Our DFT code, r²SCAN+rVV10 single point with Bader charges (12 atoms, 135 k-points): 21 s on 16 vCPUs (Intel Xeon)."]}}